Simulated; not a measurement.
{"formula": "AgPdTe4", "space_group": "P2/m", "property": "orbital make-up of the electronic states", "method": {"name": "r²SCAN+rVV10, with Löwdin's projections of the states", "program": "our DFT code", "known_error": "In our tests on 61 crystals, our DFT code and VASP agreed within 0.05 eV on a centre and 1 point on a share nine times in ten, but another choice of orbitals often changes a share by 10 to 60% of itself, and typically moves a centre by 0.1 eV, or by 0.3 for an early metal's d and 0.7 for a metal's p."}, "notes": ["Our DFT code projects the states on free atoms' orbitals, made orthogonal by Löwdin's method, and our own script averages over energy, so counts and shares are approximate.", "A shell's centre is the mean energy of the middle 80% of its filled states, over all its element's atoms, and its marks are the means around their 10% and 90% points. Its count includes its share of the bonds, so a formally empty shell has one too.", "Energies are from the Fermi level, and states are counted down to −12 eV, or −17 for Te 5s and Te 5p. A shell may have gaps between its marks, so its centre is a mean and needn't be a level. Weight in a distant band can pull a mark far out, and the centre too.", "Densities of states are of both spins, and are converged to about 5%, except beside narrow peaks and in dips. Those at the Fermi level are averaged over about 0.1 eV, so beside a steep edge they take in its tail.", "The rest of the states lies in shells that aren't named, such as most elements' outer s, or in no orbital, as between the atoms. Most metals' empty p shells aren't projected on, so their neighbours' counts and shares take in part of that weight.", "These states are calculated without spin–orbit coupling, which would split Te 5p."], "structure": {"cell": {"a": 5.097, "b": 4.085, "c": 7.369, "beta": 90.85}, "sites": [["Ag", "1a", 0, 0, 0], ["Pd", "1f", 0, 0.5, 0.5], ["Te", "2m", 0.2733, 0, 0.675], ["Te", "2n", 0.2882, 0.5, 0.2058]], "relaxed_in": "r²SCAN+rVV10", "starting_structure": "a calculated one from the Open Quantum Materials Database"}, "values": {"filled_shells": {"Ag 4d": {"electrons_per_atom": 9.8, "centre_eV": -4.84, "lower_mark_eV": -5.7, "upper_mark_eV": -3.6}, "Pd 4d": {"electrons_per_atom": 9.2, "centre_eV": -3.52, "lower_mark_eV": -5.2, "upper_mark_eV": -1.9}, "Te 5s": {"electrons_per_atom": 1.9, "centre_eV": -11.54, "lower_mark_eV": -12.9, "upper_mark_eV": -6.6}, "Te 5p": {"electrons_per_atom": 4.2, "centre_eV": -3.28, "lower_mark_eV": -5.9, "upper_mark_eV": -0.7}}, "states_at_the_fermi_level_per_eV_per_atom": 0.47, "mean_states_per_eV_per_atom_in_ranges_from_the_fermi_level": {"−1.5 to 0 eV": 0.53, "−0.3 to 0 eV": 0.5, "0 to 0.3 eV": 0.45, "0 to 1.5 eV": 0.49}, "shares_at_the_fermi_level_percent": {"Te 5p": 79, "Pd 4d": 7, "Ag 4d": 6, "Te 5s": 3, "the rest": 6}, "states_at_the_fermi_level_per_eV_per_atom_of_its_element": {"Ag 4d": 0.16, "Pd 4d": 0.18, "Te 5s": 0.024, "Te 5p": 0.55}}, "ground_state": {"method": "r²SCAN+rVV10", "program": "our DFT code", "energy_above_hull_meV_per_atom": 27, "magnetic_order": "none"}, "notes_on_the_results": {"notes": ["Within 1.5 eV of the Fermi level the density of states, per eV and atom and averaged over about 0.1 eV, is highest (0.66) at +1.35 eV. Within 1.5 eV of the Fermi level it is lowest (0.40) at +0.80 eV."]}, "run_times": {"this_property": ["Our DFT code, r²SCAN+rVV10 single point with density of states (6 atoms, 315 k-points, 1,872-point k-mesh for the density of states): 27 s on 16 vCPUs (AMD EPYC)."]}}